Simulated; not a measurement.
{"material": "amorphous Ga₀.₈Si₀.₂O₁.₁₆N₀.₂₉ on GaAs", "family": "amorphous insulators on silicon, germanium and other cubic channels", "design": {"channel": "GaAs", "host": "Ga", "guest": "Si", "share": 0.2, "nitrogen": 0.2}, "what": "one periodic stack of amorphous Ga₀.₈Si₀.₂O₁.₁₆N₀.₂₉ and GaAs(001), with two interfaces", "formula": "Ga100As40N22O83Si13", "method": "A stack is periodic, with two abrupt interfaces on GaAs(001), and has no native oxide, interlayer, hydrogen or fixed charge. Both of the channel's faces end in Ga. The insulator has just enough extra anions to take the electrons of the faces' cut bonds. The insulator was melted and quenched between the faces by the learned potential PET-MAD, with every mass set to 25 u, under restraints that keep the channel whole, its back bonds free of anions, the anions apart and the film unpolarised. Then r²SCAN relaxed it for up to about eight steps at one k-point, with the channel's inner planes held, and lined up the two sides by the potentials at their atoms. The insulator's edges are medians over 6 cells of the glass alone, which PET-MAD quenched and r²SCAN relaxed. They are from PBE0 with 1/ε∞ of exact exchange, in one snapshot of PET-MAD's zero-point and 300 K vibrations. The channel's edges are HSE06's at r²SCAN's lattice, with the valence edge raised as spin–orbit coupling raises r²SCAN's. The code is our DFT code, but for the channel's lattice and spin–orbit shift and the glass's ε∞, which are VASP's.", "check_against_measurements": {"summary": "This method failed its check, against internal photoemission from one group on 12 channels and photoemission from seven groups on silicon. Between channels, a change in the insulator's conduction edge over the channel's valence edge was 0.68 eV off (root mean square), where 0.5 was allowed and predicting no change gives 0.70. A change of insulator was 0.69 eV off for electrons, against 0.64, and 0.87 for holes, against 0.92. Without silica, both were about twice as far off as predicting no change. Against internal photoemission, the conduction edges of insulators other than silica lay 0.5 eV too low on silicon, on average, and 0.5 eV too high on germanium. Barriers for holes were 0.7 eV too high on average, and Al₂O₃'s and HfO₂'s on silicon 0.9 to 2.3 eV too high. Nine of the alloy channels weren't compared, SiGe among them. The channel's gap, which the barrier for electrons subtracts, is unchecked, as are the density, the permittivity and the bonds.", "properties": {}}, "caveats": ["The potential feels no long-range field, and it sets where the ions near the interface end up, and so the interface's dipole. Melting eight pairs again in r²SCAN moved their mean barriers by up to 0.7 eV, and the standard errors leave that out.", "A stack has a gap if r²SCAN gives it over 0.3 eV at its one k-point. The others are averaged in, and the mean is unsound if they are the majority.", "By our own rule, a cell is partly crystallised if its cations' strongest Bragg peak is over half a perfect crystal's. Glassy ones have 0.15 to 0.4 of it, and some lie between.", "The hybrid's gaps of these glasses can miss those of real films by about 2 eV either way. Silica's is 9.9 eV against a measured 8.9 (Afanas'ev and Stesmans, 2000)."], "this_stack": {"electron_barrier_ev": -0.075, "hole_barrier_ev": 3.192, "r2scan_gap_at_one_k_point_ev": 1.049}, "mean_of_all_stacks": {"electron_barrier_ev": 0.278, "hole_barrier_ev": 2.839, "percent_with_a_gap": 100.0}, "partly_crystallised": false, "strongest_bragg_peak_of_the_cations": 0.22, "mean_atom_of_the_channel_faces": {"bonds_to_insulator_anions": 2.0, "bonds_to_insulator_cations": 0.312, "bonds_along_the_face": 0.0, "share_with_under_four_bonds": 0.062}, "largest_force_left_ev_angstrom": 0.091, "quench_ps": 14.1, "structure_from_learned_potential": {"lattice_angstrom": [[11.336, 0.0, 0.0], [0.0, 11.336, 0.0], [0.0, 0.0, 34.56]], "sites_fractional": [["Ga", 0.0279, 0.0159, 0.4139], ["Ga", 0.2358, 0.2397, 0.4122], ["Ga", 0.0184, 0.5216, 0.4103], ["Ga", 0.2043, 0.7414, 0.4144], ["Ga", 0.5235, 0.9954, 0.411], ["Ga", 0.7275, 0.2197, 0.4041], ["Ga", 0.5152, 0.5269, 0.4082], ["Ga", 0.7332, 0.733, 0.4097], ["As", 0.1286, 0.3771, 0.3704], ["As", 0.3791, 0.1209, 0.3737], ["As", 0.123, 0.8804, 0.3683], ["As", 0.3649, 0.6351, 0.3729], ["As", 0.6244, 0.3772, 0.3695], ["As", 0.8815, 0.117, 0.3694], ["As", 0.6312, 0.8726, 0.3665], ["As", 0.8793, 0.631, 0.3693], ["Ga", 0.0018, 0.2521, 0.3289], ["Ga", 0.2549, 0.0024, 0.329], ["Ga", 0.9982, 0.7541, 0.3278], ["Ga", 0.2534, 0.5017, 0.3294], ["Ga", 0.4981, 0.2493, 0.3294], ["Ga", 0.7538, 0.9987, 0.3269], ["Ga", 0.496, 0.7496, 0.3288], ["Ga", 0.7544, 0.502, 0.3289], ["As", 0.125, 0.125, 0.287], ["As", 0.375, 0.375, 0.287], ["As", 0.125, 0.625, 0.287], ["As", 0.375, 0.875, 0.287], ["As", 0.625, 0.125, 0.287], ["As", 0.875, 0.375, 0.287], ["As", 0.625, 0.625, 0.287], ["As", 0.875, 0.875, 0.287], ["Ga", 0.0, 0.0, 0.246], ["Ga", 0.25, 0.25, 0.246], ["Ga", 0.0, 0.5, 0.246], ["Ga", 0.25, 0.75, 0.246], ["Ga", 0.5, 0.0, 0.246], ["Ga", 0.75, 0.25, 0.246], ["Ga", 0.5, 0.5, 0.246], ["Ga", 0.75, 0.75, 0.246], ["As", 0.125, 0.375, 0.205], ["As", 0.375, 0.125, 0.205], ["As", 0.125, 0.875, 0.205], ["As", 0.375, 0.625, 0.205], ["As", 0.625, 0.375, 0.205], ["As", 0.875, 0.125, 0.205], ["As", 0.625, 0.875, 0.205], ["As", 0.875, 0.625, 0.205], ["Ga", 0.0, 0.25, 0.164], ["Ga", 0.25, 0.0, 0.164], ["Ga", 0.0, 0.75, 0.164], ["Ga", 0.25, 0.5, 0.164], ["Ga", 0.5, 0.25, 0.164], ["Ga", 0.75, 0.0, 0.164], ["Ga", 0.5, 0.75, 0.164], ["Ga", 0.75, 0.5, 0.164], ["As", 0.125, 0.125, 0.123], ["As", 0.375, 0.375, 0.123], ["As", 0.125, 0.625, 0.123], ["As", 0.375, 0.875, 0.123], ["As", 0.625, 0.125, 0.123], ["As", 0.875, 0.375, 0.123], ["As", 0.625, 0.625, 0.123], ["As", 0.875, 0.875, 0.123], ["Ga", 0.9993, 0.0009, 0.0835], ["Ga", 0.2522, 0.2531, 0.0787], ["Ga", 0.999, 0.5045, 0.0792], ["Ga", 0.2473, 0.7529, 0.0834], ["Ga", 0.5002, 0.0042, 0.0813], ["Ga", 0.7538, 0.2456, 0.082], ["Ga", 0.5068, 0.4937, 0.0816], ["Ga", 0.7494, 0.7489, 0.0781], ["As", 0.1313, 0.3859, 0.0361], ["As", 0.3915, 0.1352, 0.0372], ["As", 0.1287, 0.8855, 0.044], ["As", 0.3755, 0.6248, 0.0441], ["As", 0.6399, 0.3749, 0.0403], ["As", 0.8757, 0.1167, 0.0408], ["As", 0.624, 0.8858, 0.038], ["As", 0.8732, 0.6228, 0.0336], ["Ga", 0.9642, 0.2855, 0.0063], ["Ga", 0.2581, 0.0115, 0.0004], ["Ga", 0.0308, 0.7383, 0.0015], ["Ga", 0.2438, 0.5415, 0.9956], ["Ga", 0.555, 0.23, 0.9954], ["Ga", 0.7495, 0.0014, 0.9889], ["Ga", 0.4524, 0.789, 0.0075], ["Ga", 0.7658, 0.472, 0.9883], ["O", 0.7965, 0.7774, 0.7179], ["O", 0.6386, 0.4407, 0.8], ["O", 0.5899, 0.8896, 0.6488], ["Ga", 0.5741, 0.7552, 0.4765], ["Ga", 0.952, 0.4784, 0.7646], ["N", 0.6234, 0.6454, 0.514], ["O", 0.355, 0.1011, 0.7495], ["Ga", 0.1585, 0.1343, 0.5959], ["O", 0.1044, 0.5338, 0.7808], ["O", 0.4601, 0.6185, 0.7589], ["Ga", 0.778, 0.0516, 0.77], ["Ga", 0.8028, 0.2118, 0.9388], ["Ga", 0.5777, 0.0094, 0.8825], ["O", 0.8649, 0.4045, 0.8149], ["Ga", 0.7291, 0.9507, 0.6277], ["Ga", 0.6254, 0.356, 0.5388], ["O", 0.8454, 0.8265, 0.6449], ["N", 0.9525, 0.3779, 0.7207], ["Ga", 0.1956, 0.7756, 0.9471], ["O", 0.4567, 0.3529, 0.5322], ["O", 0.9088, 0.4411, 0.4362], ["Ga", 0.3136, 0.3977, 0.56], ["N", 0.1621, 0.0975, 0.964], ["O", 0.7269, 0.5945, 0.8454], ["Ga", 0.3073, 0.6779, 0.5331], ["O", 0.3509, 0.5152, 0.9516], ["N", 0.5139, 0.315, 0.9508], ["N", 0.3315, 0.4416, 0.6105], ["O", 0.4771, 0.0933, 0.6803], ["O", 0.9045, 0.833, 0.8768], ["N", 0.7462, 0.4088, 0.5], ["O", 0.7414, 0.1701, 0.8073], ["O", 0.975, 0.4116, 0.5598], ["O", 0.2974, 0.6965, 0.5892], ["Ga", 0.7085, 0.0579, 0.5565], ["Ga", 0.8438, 0.4852, 0.5399], ["Ga", 0.8547, 0.2576, 0.8407], ["Ga", 0.2831, 0.9008, 0.7176], ["Ga", 0.5127, 0.4778, 0.9549], ["N", 0.8319, 0.587, 0.7744], ["O", 0.4837, 0.9573, 0.9185], ["Si", 0.6272, 0.6958, 0.8488], ["Si", 0.2078, 0.1858, 0.9269], ["N", 0.2848, 0.194, 0.6204], ["Ga", 0.9795, 0.3994, 0.667], ["O", 0.7909, 0.7089, 0.5812], ["O", 0.3009, 0.8025, 0.9078], ["O", 0.4946, 0.7513, 0.9546], ["Ga", 0.5108, 0.8501, 0.6035], ["Si", 0.1278, 0.19, 0.8425], ["O", 0.6271, 0.7504, 0.8908], ["O", 0.003, 0.269, 0.5], ["O", 0.9815, 0.9161, 0.6982], ["O", 0.1267, 0.3681, 0.6478], ["Ga", 0.2271, 0.85, 0.5874], ["Ga", 0.8568, 0.7438, 0.7662], ["Ga", 0.999, 0.2317, 0.7361], ["N", 0.8079, 0.0723, 0.6], ["O", 0.4166, 0.7711, 0.5074], ["O", 0.2698, 0.6739, 0.8044], ["O", 0.6114, 0.1199, 0.4327], ["N", 0.6193, 0.6336, 0.4332], ["Ga", 0.8135, 0.8872, 0.8386], ["Ga", 0.3926, 0.593, 0.6197], ["O", 0.538, 0.0237, 0.83], ["O", 0.1181, 0.6233, 0.4339], ["O", 0.9204, 0.0964, 0.7464], ["O", 0.3999, 0.3598, 0.885], ["O", 0.2119, 0.1063, 0.8147], ["O", 0.1926, 0.3187, 0.8379], ["O", 0.4452, 0.8534, 0.71], ["O", 0.7386, 0.8168, 0.4572], ["N", 0.7073, 0.4663, 0.5749], ["Ga", 0.8874, 0.6763, 0.6264], ["Ga", 0.4948, 0.4264, 0.6846], ["O", 0.4301, 0.5858, 0.6737], ["O", 0.5268, 0.6839, 0.5996], ["Ga", 0.8801, 0.3382, 0.4732], ["O", 0.2529, 0.7349, 0.7236], ["O", 0.1887, 0.2925, 0.5455], ["N", 0.8722, 0.0494, 0.9468], ["O", 0.2758, 0.2876, 0.4643], ["Si", 0.413, 0.692, 0.7976], ["O", 0.424, 0.8311, 0.788], ["O", 0.9116, 0.6242, 0.5232], ["Ga", 0.6464, 0.6286, 0.5659], ["O", 0.3566, 0.4548, 0.8041], ["O", 0.7945, 0.2531, 0.8879], ["Ga", 0.213, 0.5188, 0.8228], ["Ga", 0.6841, 0.1375, 0.4805], ["O", 0.349, 0.1617, 0.9192], ["Ga", 0.001, 0.001, 0.5586], ["O", 0.2201, 0.8448, 0.4578], ["Ga", 0.4133, 0.6912, 0.7139], ["O", 0.0455, 0.8527, 0.9557], ["Si", 0.7592, 0.5079, 0.8089], ["N", 0.0056, 0.178, 0.5756], ["O", 0.7567, 0.0151, 0.5063], ["Ga", 0.2057, 0.1396, 0.4869], ["Si", 0.2664, 0.3352, 0.6404], ["O", 0.6676, 0.8059, 0.8186], ["O", 0.9813, 0.9227, 0.4561], ["O", 0.9949, 0.1905, 0.8267], ["O", 0.7341, 0.9873, 0.8754], ["Si", 0.9189, 0.7273, 0.5548], ["N", 0.8561, 0.3396, 0.9705], ["O", 0.7457, 0.8467, 0.955], ["O", 0.1357, 0.125, 0.4359], ["Ga", 0.6566, 0.5317, 0.4767], ["Ga", 0.6524, 0.7154, 0.9423], ["N", 0.8617, 0.9105, 0.7869], ["N", 0.3306, 0.8764, 0.9785], ["O", 0.0246, 0.7702, 0.7603], ["O", 0.1948, 0.803, 0.5346], ["Si", 0.2238, 0.101, 0.7678], ["N", 0.1389, 0.6454, 0.9733], ["O", 0.3499, 0.3276, 0.6791], ["O", 0.1083, 0.0353, 0.5163], ["O", 0.5521, 0.1803, 0.8824], ["Ga", 0.2647, 0.4477, 0.9103], ["Si", 0.4588, 0.251, 0.9114], ["Ga", 0.5715, 0.9633, 0.698], ["O", 0.6079, 0.4151, 0.6491], ["Si", 0.0414, 0.2969, 0.5441], ["O", 0.4994, 0.4478, 0.4562], ["Ga", 0.006, 0.9389, 0.7557], ["O", 0.9916, 0.1225, 0.6522], ["O", 0.4965, 0.6558, 0.8338], ["O", 0.6266, 0.9945, 0.7515], ["O", 0.0072, 0.7109, 0.592], ["O", 0.6348, 0.9267, 0.5775], ["O", 0.4726, 0.2613, 0.8062], ["N", 0.1109, 0.9659, 0.6003], ["O", 0.8669, 0.3032, 0.6335], ["Ga", 0.4991, 0.417, 0.7763], ["Ga", 0.7471, 0.4263, 0.627], ["Ga", 0.3541, 0.3226, 0.8347], ["O", 0.137, 0.1449, 0.887], ["Ga", 0.0804, 0.985, 0.6579], ["O", 0.876, 0.5271, 0.6467], ["Si", 0.4054, 0.8531, 0.9352], ["O", 0.3006, 0.5174, 0.5202], ["Ga", 0.832, 0.9155, 0.9149], ["Ga", 0.0271, 0.0142, 0.9573], ["O", 0.6659, 0.133, 0.969], ["Si", 0.9107, 0.1724, 0.6169], ["Ga", 0.1576, 0.684, 0.764], ["O", 0.1702, 0.9675, 0.7565], ["Ga", 0.3583, 0.903, 0.4817], ["O", 0.3422, 0.0568, 0.4921], ["Si", 0.8437, 0.8768, 0.6899], ["Ga", 0.0998, 0.8787, 0.4955], ["O", 0.1869, 0.3256, 0.9332], ["O", 0.6438, 0.19, 0.5309], ["O", 0.4952, 0.8896, 0.4513], ["N", 0.2335, 0.9772, 0.6744], ["Ga", 0.8468, 0.8924, 0.486], ["N", 0.6524, 0.5585, 0.9586], ["O", 0.3706, 0.9318, 0.6036], ["N", 0.5167, 0.3421, 0.7299], ["O", 0.2051, 0.5399, 0.8738], ["Ga", 0.3479, 0.0567, 0.6457], ["Ga", 0.4246, 0.2125, 0.7168], ["O", 0.8013, 0.2113, 0.4525], ["Ga", 0.558, 0.9122, 0.7927], ["O", 0.7519, 0.9882, 0.6849], ["Ga", 0.3789, 0.3995, 0.4858], ["Ga", 0.5908, 0.1802, 0.8274], ["N", 0.9425, 0.8607, 0.531], ["O", 0.1504, 0.2045, 0.7473]]}, "structure_after_r2scan": {"lattice_angstrom": [[11.336, 0.0, 0.0], [0.0, 11.336, 0.0], [0.0, 0.0, 34.56]], "sites_fractional": [["Ga", 0.0207, 0.014, 0.4133], ["Ga", 0.2301, 0.2377, 0.4122], ["Ga", 0.0151, 0.5214, 0.4115], ["Ga", 0.2015, 0.7397, 0.4144], ["Ga", 0.5161, 0.992, 0.4108], ["Ga", 0.7196, 0.2158, 0.4037], ["Ga", 0.5089, 0.5249, 0.4074], ["Ga", 0.7309, 0.7297, 0.4085], ["As", 0.1244, 0.3765, 0.3712], ["As", 0.3744, 0.1198, 0.374], ["As", 0.1203, 0.8794, 0.3685], ["As", 0.3609, 0.635, 0.3729], ["As", 0.6211, 0.3762, 0.3697], ["As", 0.8769, 0.1169, 0.3696], ["As", 0.6281, 0.8713, 0.3666], ["As", 0.8786, 0.6296, 0.3694], ["Ga", 0.0001, 0.2511, 0.3288], ["Ga", 0.2523, 0.0008, 0.3288], ["Ga", 0.9976, 0.7528, 0.3274], ["Ga", 0.2508, 0.5, 0.3293], ["Ga", 0.4962, 0.2477, 0.3292], ["Ga", 0.7518, 0.9972, 0.3268], ["Ga", 0.4943, 0.7479, 0.3285], ["Ga", 0.7531, 0.5006, 0.3288], ["As", 0.125, 0.125, 0.287], ["As", 0.375, 0.375, 0.287], ["As", 0.125, 0.625, 0.287], ["As", 0.375, 0.875, 0.287], ["As", 0.625, 0.125, 0.287], ["As", 0.875, 0.375, 0.287], ["As", 0.625, 0.625, 0.287], ["As", 0.875, 0.875, 0.287], ["Ga", 0.0, 0.0, 0.246], ["Ga", 0.25, 0.25, 0.246], ["Ga", 0.0, 0.5, 0.246], ["Ga", 0.25, 0.75, 0.246], ["Ga", 0.5, 0.0, 0.246], ["Ga", 0.75, 0.25, 0.246], ["Ga", 0.5, 0.5, 0.246], ["Ga", 0.75, 0.75, 0.246], ["As", 0.125, 0.375, 0.205], ["As", 0.375, 0.125, 0.205], ["As", 0.125, 0.875, 0.205], ["As", 0.375, 0.625, 0.205], ["As", 0.625, 0.375, 0.205], ["As", 0.875, 0.125, 0.205], ["As", 0.625, 0.875, 0.205], ["As", 0.875, 0.625, 0.205], ["Ga", 0.0, 0.25, 0.164], ["Ga", 0.25, 0.0, 0.164], ["Ga", 0.0, 0.75, 0.164], ["Ga", 0.25, 0.5, 0.164], ["Ga", 0.5, 0.25, 0.164], ["Ga", 0.75, 0.0, 0.164], ["Ga", 0.5, 0.75, 0.164], ["Ga", 0.75, 0.5, 0.164], ["As", 0.125, 0.125, 0.123], ["As", 0.375, 0.375, 0.123], ["As", 0.125, 0.625, 0.123], ["As", 0.375, 0.875, 0.123], ["As", 0.625, 0.125, 0.123], ["As", 0.875, 0.375, 0.123], ["As", 0.625, 0.625, 0.123], ["As", 0.875, 0.875, 0.123], ["Ga", 0.9996, 0.9996, 0.0837], ["Ga", 0.2527, 0.2512, 0.0792], ["Ga", 0.999, 0.5026, 0.0792], ["Ga", 0.2478, 0.7512, 0.0836], ["Ga", 0.5005, 0.0031, 0.0813], ["Ga", 0.7539, 0.2448, 0.0821], ["Ga", 0.5074, 0.4924, 0.0819], ["Ga", 0.7495, 0.7472, 0.0784], ["As", 0.1293, 0.3804, 0.0364], ["As", 0.3876, 0.1309, 0.0373], ["As", 0.1252, 0.8802, 0.0442], ["As", 0.3735, 0.6194, 0.0446], ["As", 0.6367, 0.3712, 0.0404], ["As", 0.8733, 0.1119, 0.0411], ["As", 0.6223, 0.8809, 0.0383], ["As", 0.8695, 0.6175, 0.0337], ["Ga", 0.9635, 0.2775, 0.0063], ["Ga", 0.2527, 0.0052, 0.0013], ["Ga", 0.0266, 0.7314, 0.0021], ["Ga", 0.2402, 0.5339, 0.9969], ["Ga", 0.5501, 0.2238, 0.9962], ["Ga", 0.7466, 0.9956, 0.9898], ["Ga", 0.4493, 0.7836, 0.009], ["Ga", 0.7631, 0.4638, 0.9885], ["O", 0.7787, 0.772, 0.7181], ["O", 0.624, 0.43, 0.7992], ["O", 0.5664, 0.886, 0.6484], ["Ga", 0.5729, 0.7539, 0.4738], ["Ga", 0.937, 0.4693, 0.7642], ["N", 0.6107, 0.6441, 0.5124], ["O", 0.3337, 0.0979, 0.7487], ["Ga", 0.1437, 0.1367, 0.5934], ["O", 0.0887, 0.5256, 0.7814], ["O", 0.4437, 0.6133, 0.7585], ["Ga", 0.7602, 0.0428, 0.7704], ["Ga", 0.7964, 0.2041, 0.9397], ["Ga", 0.5699, 0.0016, 0.8834], ["O", 0.8495, 0.3933, 0.8134], ["Ga", 0.7045, 0.9501, 0.6277], ["Ga", 0.6108, 0.3546, 0.5378], ["O", 0.8206, 0.8239, 0.6447], ["N", 0.9389, 0.373, 0.7194], ["Ga", 0.1944, 0.7683, 0.9486], ["O", 0.4417, 0.3533, 0.5323], ["O", 0.9026, 0.4503, 0.4392], ["Ga", 0.297, 0.3959, 0.5596], ["N", 0.1546, 0.0931, 0.9655], ["O", 0.712, 0.5821, 0.8452], ["Ga", 0.2898, 0.6767, 0.5331], ["O", 0.3458, 0.5075, 0.9524], ["N", 0.507, 0.3074, 0.9514], ["N", 0.3142, 0.4377, 0.6104], ["O", 0.4565, 0.0875, 0.6804], ["O", 0.8957, 0.8229, 0.8768], ["N", 0.7331, 0.4065, 0.4998], ["O", 0.7269, 0.16, 0.8081], ["O", 0.9551, 0.4083, 0.5615], ["O", 0.2785, 0.6935, 0.5899], ["Ga", 0.6892, 0.056, 0.5564], ["Ga", 0.828, 0.4844, 0.5396], ["Ga", 0.841, 0.2483, 0.8412], ["Ga", 0.2621, 0.8953, 0.7174], ["Ga", 0.5084, 0.4704, 0.955], ["N", 0.8182, 0.5793, 0.7747], ["O", 0.4835, 0.9503, 0.9215], ["Si", 0.6134, 0.6846, 0.8489], ["Si", 0.2002, 0.1788, 0.9279], ["N", 0.2653, 0.1896, 0.6219], ["Ga", 0.9603, 0.3972, 0.6656], ["O", 0.7736, 0.7075, 0.5803], ["O", 0.2998, 0.7945, 0.9089], ["O", 0.4915, 0.7434, 0.9565], ["Ga", 0.491, 0.8461, 0.6019], ["Si", 0.1156, 0.1813, 0.8437], ["O", 0.614, 0.7377, 0.891], ["O", 0.9871, 0.2683, 0.5009], ["O", 0.9607, 0.911, 0.6974], ["O", 0.1085, 0.3648, 0.6473], ["Ga", 0.2073, 0.8466, 0.5871], ["Ga", 0.8406, 0.7362, 0.7658], ["Ga", 0.9778, 0.2225, 0.7327], ["N", 0.7783, 0.0765, 0.602], ["O", 0.4026, 0.7714, 0.5113], ["O", 0.2548, 0.6652, 0.8045], ["O", 0.6038, 0.1169, 0.4324], ["N", 0.6154, 0.6309, 0.432], ["Ga", 0.8028, 0.8767, 0.839], ["Ga", 0.3756, 0.5895, 0.6194], ["O", 0.5271, 0.0127, 0.8312], ["O", 0.1171, 0.6218, 0.435], ["O", 0.9002, 0.0894, 0.746], ["O", 0.3919, 0.3526, 0.8856], ["O", 0.1962, 0.0985, 0.8147], ["O", 0.1808, 0.3094, 0.8389], ["O", 0.4249, 0.8495, 0.7106], ["O", 0.7324, 0.8157, 0.4565], ["N", 0.6902, 0.4656, 0.5743], ["Ga", 0.8664, 0.6762, 0.6257], ["Ga", 0.4752, 0.4237, 0.6844], ["O", 0.4096, 0.5829, 0.6736], ["O", 0.5095, 0.6799, 0.5988], ["Ga", 0.8684, 0.3388, 0.4726], ["O", 0.234, 0.7291, 0.724], ["O", 0.1689, 0.2873, 0.5494], ["N", 0.8665, 0.0406, 0.9471], ["O", 0.2662, 0.285, 0.4653], ["Si", 0.3983, 0.6837, 0.7977], ["O", 0.4087, 0.8233, 0.7893], ["O", 0.8988, 0.6224, 0.5238], ["Ga", 0.6292, 0.6275, 0.5644], ["O", 0.3434, 0.4461, 0.8043], ["O", 0.7824, 0.2458, 0.8887], ["Ga", 0.1996, 0.5107, 0.8231], ["Ga", 0.6749, 0.137, 0.4801], ["O", 0.341, 0.154, 0.9198], ["Ga", 0.9899, 0.9993, 0.5569], ["O", 0.2143, 0.8442, 0.4583], ["Ga", 0.394, 0.687, 0.714], ["O", 0.0442, 0.8456, 0.9561], ["Si", 0.7443, 0.4979, 0.8081], ["N", 0.9839, 0.1728, 0.576], ["O", 0.7428, 0.0133, 0.5067], ["Ga", 0.2005, 0.1336, 0.4856], ["Si", 0.2484, 0.3321, 0.6402], ["O", 0.6546, 0.7947, 0.8188], ["O", 0.9732, 0.923, 0.4564], ["O", 0.9818, 0.1812, 0.829], ["O", 0.7257, 0.9767, 0.8758], ["Si", 0.9037, 0.7277, 0.5546], ["N", 0.8532, 0.3312, 0.9712], ["O", 0.7413, 0.8357, 0.955], ["O", 0.1304, 0.1218, 0.4355], ["Ga", 0.6468, 0.5293, 0.4755], ["Ga", 0.6475, 0.7062, 0.9426], ["N", 0.8454, 0.9027, 0.7869], ["N", 0.327, 0.8698, 0.9796], ["O", 0.0082, 0.7624, 0.7597], ["O", 0.1729, 0.7965, 0.5351], ["Si", 0.2036, 0.0957, 0.7678], ["N", 0.1364, 0.6386, 0.9749], ["O", 0.3303, 0.3265, 0.6794], ["O", 0.1022, 0.0335, 0.5165], ["O", 0.5422, 0.1718, 0.8829], ["Ga", 0.2576, 0.4421, 0.9116], ["Si", 0.4505, 0.2438, 0.9123], ["Ga", 0.5511, 0.9578, 0.6982], ["O", 0.5899, 0.4213, 0.6493], ["Si", 0.0212, 0.2941, 0.5452], ["O", 0.4878, 0.4489, 0.456], ["Ga", 0.9874, 0.9313, 0.7548], ["O", 0.9671, 0.1197, 0.6534], ["O", 0.4822, 0.6454, 0.8337], ["O", 0.6091, 0.9854, 0.7522], ["O", 0.989, 0.7131, 0.5929], ["O", 0.6149, 0.9243, 0.5771], ["O", 0.4581, 0.2516, 0.8068], ["N", 0.0949, 0.9664, 0.5999], ["O", 0.848, 0.3024, 0.6335], ["Ga", 0.4839, 0.4039, 0.7764], ["Ga", 0.7285, 0.4261, 0.6262], ["Ga", 0.3418, 0.316, 0.836], ["O", 0.1288, 0.1361, 0.8882], ["Ga", 0.0605, 0.9843, 0.6568], ["O", 0.8571, 0.5272, 0.6463], ["Si", 0.4031, 0.8452, 0.9367], ["O", 0.2841, 0.5155, 0.5202], ["Ga", 0.8255, 0.9068, 0.9154], ["Ga", 0.0226, 0.0064, 0.9567], ["O", 0.6629, 0.1276, 0.9705], ["Si", 0.8881, 0.1689, 0.6172], ["Ga", 0.1407, 0.6763, 0.7647], ["O", 0.151, 0.9618, 0.7565], ["Ga", 0.3528, 0.8993, 0.4827], ["O", 0.3366, 0.0534, 0.493], ["Si", 0.8221, 0.8725, 0.6897], ["Ga", 0.0916, 0.8773, 0.4944], ["O", 0.18, 0.3188, 0.9336], ["O", 0.6286, 0.1895, 0.5302], ["O", 0.4878, 0.8851, 0.4518], ["N", 0.212, 0.973, 0.6747], ["Ga", 0.837, 0.8939, 0.4857], ["N", 0.6485, 0.5498, 0.9593], ["O", 0.3507, 0.9277, 0.6039], ["N", 0.4993, 0.3355, 0.729], ["O", 0.1982, 0.5313, 0.8741], ["Ga", 0.3277, 0.0502, 0.6455], ["Ga", 0.4043, 0.208, 0.7159], ["O", 0.7931, 0.2099, 0.4524], ["Ga", 0.5441, 0.9016, 0.7937], ["O", 0.7285, 0.9824, 0.6858], ["Ga", 0.3667, 0.401, 0.4855], ["Ga", 0.5762, 0.1702, 0.8282], ["N", 0.9276, 0.8609, 0.5312], ["O", 0.1265, 0.1973, 0.7477]]}, "definitions": "The barrier for holes is the channel's valence edge less the insulator's, and that for electrons is the insulator's conduction edge less the channel's. By our own rule, the glass's valence edge passes over one filled level for every 20 anions, which in oxides usually puts it 0.2 to 0.7 eV under the highest, and with nitrogen can put it further. Its conduction edge passes over up to as many empty levels that are spread over fewer than ten atoms.", "run_times": ["r²SCAN and HSE06 on the channel's crystal in our DFT code (8 atoms): 46 s on 16 vCPUs (Intel Xeon).", "melt, quench and vibrations of the glass with PET-MAD, 6 runs (125 atoms): 1,916 to 2,799 s each on 4 vCPUs (AMD EPYC).", "r²SCAN relaxation of the glass in our DFT code, 6 runs (125 atoms): 270 to 774 s each on 16 vCPUs (AMD EPYC, Intel Xeon).", "levels of the glass in our DFT code, once with HSE06 and twice with dielectric-dependent PBE0, 6 runs (125 atoms): 382 to 780 s each on 16 vCPUs (AMD EPYC).", "melt and quench of the insulator on the channel with PET-MAD, 10 runs (258 atoms): 721 to 1,705 s each on 16 vCPUs (AMD EPYC, Intel Xeon).", "r²SCAN relaxation of the stack in our DFT code, 10 runs (258 atoms): 354 to 701 s each on 16 vCPUs (AMD EPYC, Intel Xeon)."]}